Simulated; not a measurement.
{"molecule": "BEtCl", "what": "The cross section and rate for the ionisation of chloro(ethyl)boron by electrons, with its polarisability, in the gas", "formula": "C2H5BCl", "ligands": {"Et": "ethyl"}, "about": "Each species is calculated as one molecule in vacuum, in its lowest form found. Molecules are chosen to fill series, and some have never been made.", "series": ["The ions of MEtCl, in the gas", "The ions of BClX, in the gas", "The ions of BEtX, in the gas", "The ions of BEtₙCl, in the gas", "The ions of BEt₂₋ₙClₙ, in the gas", "The ions of BEtClₙ, in the gas"], "method": {"structure": "The lowest form found of the neutral, a doublet, from starts that the learned potential OrbMol-v2 proposed. It was relaxed in ωB97X-D3(BJ), in PySCF.", "cross_section": "The binary-encounter-Bethe (BEB) model of Kim and Rudd (Phys. Rev. A 50, 3954), a formula with no fitted constant, on the binding and kinetic energies of Hartree–Fock orbitals from PySCF 2.15.1. Those are in def2-TZVP. The level with the largest share (98%) of the orbital that ωB97X-D3(BJ)'s ion lacks is moved to ωB97M-V's vertical ionisation energy, as is any that lies above that, and the others keep Hartree–Fock's energies, which are often too deep. The rates depend strongly on those levels, so they're rougher than the peak. It's the total over all the ions that a collision gives, but leaves out excitation followed by autoionisation. Orbitals of like energies are listed together. Atoms beyond Ne have that basis uncontracted, and SBKJC core potentials, after Huo and Kim (Chem. Phys. Lett. 319, 576). Ionisation from those cores is left out.", "on_G₀W₀'s_levels": "The same sum, on ωB97X-D3(BJ)'s orbitals in that basis, with their binding energies from PySCF's G₀W₀ (density-fitted, by analytic continuation), and with no level moved. Each estimates a band of the photoelectron spectrum, without spin–orbit coupling, though beyond about 20 eV a real band often breaks up into satellites. Levels that DFT puts deeper than 40 eV only keep DFT's energies, and are marked so. A level's make-up is Löwdin's, in the free atoms' orbitals. Each spin has levels of its own, which only roughly stand for the ion's multiplets.", "dipole_and_polarisability": "ωB97M-V without its VV10 term, in PySCF, with all electrons in x2c-TZVPPall and diffuse functions. The polarisability is the electronic part alone, from the dipole in small static fields."}, "checks_against_measurements": ["On 13 measured peak cross sections of main-group molecules (etchants, CO2 and halides of Si, Ga, Ge and Sn), BEB on Hartree–Fock's levels is off by a mean of 1.54 Å² (20.6%), and it misses the limits that were set beforehand (20% in values, 50% in their differences, and 85% of those with the right sign). Its mean signed error is -9.8%, and its largest is 3.71 Å². Its differences between related molecules are 38% off, and 10 of the 11 that are clearly not zero have the right sign. On those 13, BEB on G₀W₀'s levels is off by 22.7%, and misses the limits too. On 7 more (alcohols, oxides of nitrogen and C2H2), which are too few to judge, the two are off by 12.5% and 20.6%, or 16.1% and 19.5% with a rough value for SiMe4.", "The rates, and the cross sections away from the peak, aren't checked.", "On 240 measured photoelectron bands up to 20 eV, of 50 small closed-shell molecules with no metal (matched in order), G₀W₀ is off by a mean of 0.24 eV (1.6%) and at most 1.0 eV, which passes the limit of 3% that was set beforehand. On 58 measured first bands of closed shells, many with heavy atoms, G₀W₀ is off by a mean of 0.15 eV (1.3%) and at most 0.5 eV, which passes the limit of 3% that was set beforehand. Radicals' aren't checked.", "On 16 measured polarisabilities (of hydrides, halides, three metallocenes and OsO4), ωB97M-V is off by a mean of 0.31 Å³ (3.6%), which passes the limit of 6% that was set beforehand, as do its trends. It had no case like this one, so this counts as unchecked."], "vertical_ionisation_energy_eV": {"ωB97M-V": 7.74, "PBE0-D3(BJ)": 7.96, "r²SCAN-D4": 7.97, "B2GP-PLYP-D3(BJ)": 7.86, "CCSD(T)": 7.87}, "Hartree–Fock_orbitals_[binding_eV,kinetic_eV,electrons]": [[9.0, 27.7, 1, "moved to the ionisation energy"], [12.5, 27.4, 1], [13.1, 23.1, 2], [13.1, 28.5, 2], [13.7, 27.0, 3], [14.3, 32.6, 1], [14.8, 30.8, 1], [15.6, 25.9, 1], [16.1, 25.0, 1], [16.7, 23.8, 2], [17.5, 26.5, 1], [18.1, 27.8, 1], [23.5, 34.0, 2], [28.0, 34.1, 2], [30.4, 16.2, 2], [208.4, 296.9, 2], [305.4, 435.9, 4]], "BEB_cross_section_Å²": {"8 eV": 0.0334, "10 eV": 0.306, "12 eV": 0.551, "15 eV": 1.38, "20 eV": 3.76, "30 eV": 7.2, "50 eV": 9.99, "70 eV": 10.5, "100 eV": 10.1, "200 eV": 7.9, "500 eV": 4.56, "1000 eV": 2.75}, "its_peak": {"eV": 72, "Å²": 10.5}, "BEB_rate_coefficient_for_Maxwellian_electrons_m³_per_s": {"kT = 2 eV": {"value": 3.7e-16, "with_the_methods'_highest_and_lowest_ionisation_energies": [3.2e-16, 3.7e-16]}, "kT = 3 eV": {"value": 2.4e-15, "with_the_methods'_highest_and_lowest_ionisation_energies": [2.2e-15, 2.4e-15]}, "kT = 5 eV": {"value": 1.4e-14, "with_the_methods'_highest_and_lowest_ionisation_energies": [1.4e-14, 1.4e-14]}, "kT = 10 eV": {"value": 7.3e-14, "with_the_methods'_highest_and_lowest_ionisation_energies": [7.1e-14, 7.3e-14]}}, "on_G₀W₀'s_levels": {"G₀W₀_levels_[binding_eV,kinetic_eV,electrons,make-up]": [[8.2, 27.9, 1, "50% B 2p"], [12.0, 28.7, 1, "52% Cl 3p, 28% C 2p"], [12.3, 29.9, 1, "37% Cl 3p, 34% C 2p"], [12.7, 24.8, 1, "62% Cl 3p"], [12.7, 26.3, 2, "52% Cl 3p, 22% C 2p"], [12.9, 26.9, 1, "51% Cl 3p, 23% C 2p"], [13.1, 26.3, 2, "36% C 2p, 29% H 1s"], [13.6, 32.9, 1, "78% C 2p"], [13.9, 31.9, 1, "71% C 2p"], [15.0, 25.8, 2, "38% C 2p, 31% Cl 3p"], [15.8, 24.1, 2, "63% C 2p, 29% H 1s"], [16.4, 27.1, 1, "37% Cl 3p, 30% C 2p"], [16.8, 27.9, 1, "39% Cl 3p, 26% C 2p"], [21.0, 34.9, 2, "38% C 2s, 32% H 1s"], [24.5, 35.0, 2, "57% C 2s, 25% H 1s"], [26.0, 16.3, 2, "74% Cl 3s"], [188.0, 296.4, 2, "99% B 1s", "DFT's"], [279.5, 435.5, 4, "99% C 1s", "DFT's"]], "BEB_cross_section_Å²": {"10 eV": 0.221, "12 eV": 0.447, "15 eV": 1.56, "20 eV": 4.24, "30 eV": 8.0, "50 eV": 10.9, "70 eV": 11.4, "100 eV": 10.9, "200 eV": 8.47, "500 eV": 4.87, "1000 eV": 2.93}, "its_peak": {"eV": 70, "Å²": 11.4}, "BEB_rate_coefficient_for_Maxwellian_electrons_m³_per_s": {"kT = 2 eV": 3.3e-16, "kT = 3 eV": 2.4e-15, "kT = 5 eV": 1.5e-14, "kT = 10 eV": 8e-14}, "agreement": "Its first level, at 8.15 eV, is 5% above ωB97M-V's vertical ionisation energy. Its peak is 8% above that on Hartree–Fock's levels, and its rate at kT = 3 eV is 2% above theirs."}, "in_ωB97M-V": {"dipole_moment_D": 1.42, "mean_polarisability_Å³": 8.52}, "atoms_in_ωB97X-D3(BJ)_Å": "B 0.000 0.000 0.000; C -0.308 0.109 -2.609; C -0.765 0.585 -1.224; H -0.901 0.574 -3.401; H 0.741 0.357 -2.782; H -0.408 -0.975 -2.703; H -1.830 0.369 -1.066; H -0.701 1.678 -1.143; Cl 1.318 -1.122 -0.055", "run_times": ["ωB97X-D3(BJ) relaxations of a neutral species, with its vibrations, and its single points in four functionals and with spin–orbit coupling, and its ions at that structure, its Hartree–Fock orbitals and its dipole in small fields, in PySCF (9 atoms): 393 s on 4 vCPUs (AMD EPYC).", "ωB97X-D3(BJ) single points of a neutral and its cation, with the neutral's Hartree–Fock orbitals and G0W0 levels, in PySCF (9 atoms): 52 s on 4 vCPUs (AMD EPYC)."]}